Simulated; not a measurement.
{"film": "amorphous In–Ga–Zn oxide (In:Ga:Zn = 1:1:2)", "defect": "none", "method": "Plane-wave PAW DFT in VASP 6.6.1, with the potentials In_d, Ga_d_GW, Zn, O and H, at 450 eV, in a periodic amorphous cell of about 72 metal atoms, made self-consistent at the one k-point (¼, ¼, ¼). Each run begins with a rough one in PBEsol, which in a charged cell gives a BRMIX warning, as it starts from neutral atoms. Every run is a single point at a structure that r²SCAN relaxed in our DFT code, in a cell that a learned potential had quenched. The O K edge is the absorption of X-rays by one O's 1s electron, in the dipole approximation, as the mean of three polarisations. The cell is made self-consistent, without spin, with a whole 1s electron or half of one taken from that O and from the cell, in the meta-GGA r²SCAN or LAK. With that density held, the empty levels are found at four special k-points. A line's energy is its level, plus the cost in total energy of the whole hole in the same functional, plus one constant for each method, which puts crystalline ZnO's highest peak at 537.6 eV, the median of seven published spectra, which span 1.1 eV. Lines are Gaussians, 1 eV wide at half height, and there are no vibrations or excitations of a second electron. Everything is for 528 to 548 eV. The edge is where the cross-section first reaches 0.25 Mb, the mean energy is weighted by it, and a peak is a maximum that stands out by 3% of the highest. An initial-state shift is the depth of r²SCAN's 1s level with no hole, less the mean in the perfect cell. The O were drawn at random. In, Ga and Zn count as bonded to O within 2.65, 2.35 and 2.5 Å, and to H within 2.45, 2.2 and 2.25, and H to O within 1.3.", "film's_making": "The film is modelled by 8 cubic, periodic and stoichiometric cells of 162 atoms, with no surface and no hydrogen of their own. A learned potential cooled each from a melt, at 30 K/ps from 1,900 to 700 K, at no pressure. Most compositions were cooled more slowly, but those like this one then tend to crystallise. r²SCAN relaxed the cells to zero pressure, though a cube keeps a shear stress of about 1 GPa, and aged them: it put a vacancy (neutral, and +2) or a proton at each O, or a hydride beside each metal atom, relaxed, undid that and relaxed again, and kept any form that was over 0.04 eV lower with no O–O or metal–metal bond. A wider search can still find lower ones. A sputtered or ALD film isn't made so, and its structure may differ.", "known_errors": "At three sites in r²SCAN with a whole hole, a 3×3×3 mesh in place of the four k-points changed the cross-section by 1% on average, and moved the edge and peaks by at most 0.1 eV, though a faint peak can come or go. No larger cell was tried, and no second code has repeated a spectrum.", "lab_check": "Six measured peaks of crystalline β-Ga₂O₃, In₂O₃ and Mg(OH)₂ were compared with our nearest ones. On the scale that we had fixed beforehand, from the highest peaks of ZnO and MgO, r²SCAN's with a whole hole were 1.0 eV off on average, or 30% of the peaks' spacing, which misses our bar of 15%. That matched different peaks of MgO, so after seeing the spectra we set the scale here on ZnO alone. On it the miss is 0.5 eV (15%) with a whole hole in either functional, which is no fresh test. Half a hole does as well on the oxides, but gives no separate first peak in the hydroxide. The heights weren't checked, and we found no measured spectrum of a film like these or of a defect.", "summary_of": "O K edges", "density_g/cm³": 5.67, "cells": 8, "the edge of an O drawn at random, in eV": {"values": 64, "mean": {"r²SCAN, whole hole": 532.07, "r²SCAN, half a hole": 532.01, "LAK, whole hole": 532.0}, "standard_deviation": {"r²SCAN, whole hole": 0.48, "r²SCAN, half a hole": 0.55, "LAK, whole hole": 0.49}, "least": {"r²SCAN, whole hole": 530.75, "r²SCAN, half a hole": 530.73, "LAK, whole hole": 530.72}, "most": {"r²SCAN, whole hole": 533.1, "r²SCAN, half a hole": 533.12, "LAK, whole hole": 532.99}, "mean_by_the_atom's_neighbours,_or_for_a_hydroxyl's_H_by_its_O's": {"Ga2Zn (5 values)": {"r²SCAN, whole hole": 532.61, "r²SCAN, half a hole": 532.72, "LAK, whole hole": 532.57}, "GaZn2 (4 values)": {"r²SCAN, whole hole": 532.27, "r²SCAN, half a hole": 532.32, "LAK, whole hole": 532.17}, "GaZn3 (3 values)": {"r²SCAN, whole hole": 532.49, "r²SCAN, half a hole": 532.5, "LAK, whole hole": 532.38}, "In2GaZn (5 values)": {"r²SCAN, whole hole": 532.22, "r²SCAN, half a hole": 532.1, "LAK, whole hole": 532.19}, "In2Zn2 (6 values)": {"r²SCAN, whole hole": 531.69, "r²SCAN, half a hole": 531.54, "LAK, whole hole": 531.62}, "In3Zn (3 values)": {"r²SCAN, whole hole": 531.54, "r²SCAN, half a hole": 531.36, "LAK, whole hole": 531.43}, "InGaZn (7 values)": {"r²SCAN, whole hole": 531.93, "r²SCAN, half a hole": 531.93, "LAK, whole hole": 531.89}, "InGaZn2 (6 values)": {"r²SCAN, whole hole": 532.26, "r²SCAN, half a hole": 532.18, "LAK, whole hole": 532.17}, "InZn2 (3 values)": {"r²SCAN, whole hole": 531.48, "r²SCAN, half a hole": 531.34, "LAK, whole hole": 531.41}, "InZn3 (9 values)": {"r²SCAN, whole hole": 532.04, "r²SCAN, half a hole": 531.93, "LAK, whole hole": 531.93}, "Zn4 (3 values)": {"r²SCAN, whole hole": 532.23, "r²SCAN, half a hole": 532.1, "LAK, whole hole": 532.1}}}, "the mean energy of an O drawn at random, in eV": {"values": 64, "mean": {"r²SCAN, whole hole": 538.55, "r²SCAN, half a hole": 538.84, "LAK, whole hole": 538.51}, "standard_deviation": {"r²SCAN, whole hole": 0.23, "r²SCAN, half a hole": 0.27, "LAK, whole hole": 0.23}, "least": {"r²SCAN, whole hole": 537.99, "r²SCAN, half a hole": 538.19, "LAK, whole hole": 537.97}, "most": {"r²SCAN, whole hole": 539.18, "r²SCAN, half a hole": 539.61, "LAK, whole hole": 539.12}, "mean_by_the_atom's_neighbours,_or_for_a_hydroxyl's_H_by_its_O's": {"Ga2Zn (5 values)": {"r²SCAN, whole hole": 538.71, "r²SCAN, half a hole": 539.13, "LAK, whole hole": 538.67}, "GaZn2 (4 values)": {"r²SCAN, whole hole": 538.51, "r²SCAN, half a hole": 538.87, "LAK, whole hole": 538.44}, "GaZn3 (3 values)": {"r²SCAN, whole hole": 538.81, "r²SCAN, half a hole": 539.22, "LAK, whole hole": 538.76}, "In2GaZn (5 values)": {"r²SCAN, whole hole": 538.54, "r²SCAN, half a hole": 538.86, "LAK, whole hole": 538.54}, "In2Zn2 (6 values)": {"r²SCAN, whole hole": 538.51, "r²SCAN, half a hole": 538.71, "LAK, whole hole": 538.47}, "In3Zn (3 values)": {"r²SCAN, whole hole": 538.44, "r²SCAN, half a hole": 538.6, "LAK, whole hole": 538.41}, "InGaZn (7 values)": {"r²SCAN, whole hole": 538.55, "r²SCAN, half a hole": 538.86, "LAK, whole hole": 538.51}, "InGaZn2 (6 values)": {"r²SCAN, whole hole": 538.55, "r²SCAN, half a hole": 538.88, "LAK, whole hole": 538.52}, "InZn2 (3 values)": {"r²SCAN, whole hole": 538.39, "r²SCAN, half a hole": 538.54, "LAK, whole hole": 538.34}, "InZn3 (9 values)": {"r²SCAN, whole hole": 538.61, "r²SCAN, half a hole": 538.85, "LAK, whole hole": 538.55}, "Zn4 (3 values)": {"r²SCAN, whole hole": 538.46, "r²SCAN, half a hole": 538.73, "LAK, whole hole": 538.38}}}, "film's_spectrum,_as_the_mean_of_64_O": {"cross-section_in_Mb_at_every_0.5_eV_from_528_eV": {"r²SCAN, whole hole": "0.00 0.00 0.00 0.00 0.00 0.02 0.05 0.13 0.25 0.42 0.60 0.77 0.89 0.94 0.92 0.89 0.85 0.82 0.81 0.81 0.78 0.74 0.68 0.62 0.56 0.51 0.48 0.45 0.42 0.39 0.38 0.36 0.35 0.34 0.34 0.34 0.34 0.34 0.34 0.35 0.36", "r²SCAN, half a hole": "0.00 0.00 0.00 0.00 0.01 0.04 0.09 0.17 0.28 0.41 0.56 0.69 0.81 0.88 0.93 0.94 0.93 0.94 0.98 1.00 0.98 0.93 0.88 0.81 0.74 0.68 0.64 0.60 0.54 0.50 0.48 0.45 0.43 0.41 0.40 0.40 0.40 0.39 0.39 0.40 0.40", "LAK, whole hole": "0.00 0.00 0.00 0.00 0.01 0.02 0.06 0.14 0.27 0.44 0.61 0.77 0.88 0.92 0.90 0.86 0.82 0.79 0.78 0.77 0.74 0.70 0.64 0.59 0.54 0.50 0.46 0.44 0.41 0.38 0.37 0.35 0.34 0.34 0.33 0.33 0.34 0.33 0.33 0.34 0.35"}, "peaks_in_eV_(and_Mb)": {"r²SCAN, whole hole": "534.5 (0.94)", "r²SCAN, half a hole": "537.5 (1.00)", "LAK, whole hole": "534.4 (0.92)"}, "edge_eV": {"r²SCAN, whole hole": 531.99, "r²SCAN, half a hole": 531.88, "LAK, whole hole": 531.92}, "mean_energy_eV": {"r²SCAN, whole hole": 538.56, "r²SCAN, half a hole": 538.84, "LAK, whole hole": 538.51}}}